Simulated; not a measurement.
{"formula": "Pb2EuAtF5", "space_group": "P4/nmm", "property": "Bader charges", "method": {"name": "r²SCAN, with Bader's analysis of the density", "program": "our DFT code", "known_error": "In our tests on over 100 crystals, our DFT code's and VASP's mean charges of an element differed by 0.01 e in the median, and by about 0.3 e at most, in perchlorates, where our DFT code's match a calculation with all the electrons."}, "notes": ["A Bader charge is not an oxidation state: in a salt it's usually smaller, and in an alloy it also counts how the atoms share the space.", "Our own script averages the atoms' charges, and gives any maximum of the density on a bond between two like atoms of a non-metal or metalloid to those atoms.", "Electrons between the atoms, as in an electride, count as an atom's unless the density has a maximum there.", "The values leave out spin–orbit coupling.", "The remaining notes are on the crystal's structure and ground state.", "Nearly all the compounds of At from which the hull is built are copies of like elements' compounds, so a missing competing phase is likelier than usual.", "r²SCAN can make the volume of a compound of divalent Eu 5% too small. Spin–orbit coupling, left out unless a result names it, is strong in At. In our r²SCAN tests it raised four astatides' formation energies by 0.2 eV per At atom, lowered KAtF₄'s by as much, and narrowed the astatides' gaps by up to 0.9 eV.", "Going by its formulas, the lowest mixture of competing phases holds more trivalent Eu than the crystal does. r²SCAN binds that ion too weakly, and so puts the crystal too low against that mixture, by up to about 30 meV per atom.", "r²SCAN can choose the wrong magnetic order in a metal."], "caution": "The crystal's structure or ground state is in some doubt; see the notes after the results.", "values": {"mean_charges_e": {"Pb": 1.44, "Eu": 1.77, "At": -0.62, "F": -0.81}, "mean_basin_volumes_Å3": {"Pb": 22.8, "Eu": 18.5, "At": 47.8, "F": 13.2}}, "structure": {"origin_choice": 2, "cell": {"a": 6.021, "c": 9.828}, "sites": [["Pb", "2c", 0.25, 0.25, 0.2542], ["Pb", "2c", 0.25, 0.25, 0.7123], ["Eu", "2a", 0.75, 0.25, 0], ["At", "2b", 0.75, 0.25, 0.5], ["F", "2c", 0.25, 0.25, 0.0242], ["F", "8j", 0.0116, 0.0116, 0.8388]], "relaxed_in": "r²SCAN", "starting_structure": "a guess, made by putting other elements into another crystal's structure, with its cell estimated from like compounds, by learned potentials and a fit to DFT's volumes"}, "ground_state": {"method": "r²SCAN", "program": "our DFT code", "energy_above_hull_meV_per_atom": 83, "magnetic_order": "ferromagnetic", "kind_of_order_is_decided_in_this_method": false}, "notes_on_the_results": {"notes": ["The remaining notes are on the crystal's structure and ground state.", "The magnetic order is undecided, since the lowest states are too close to rank with confidence.", "r²SCAN puts europium's filled 4f states too high, which often closes a gap, and then makes its magnetic order unreliable. In that functional the crystal's electrons nearly fill whole bands, so the real one may well be a semiconductor.", "Spin–orbit coupling takes the ground state's density of states at the Fermi level from 0.15 to 0.00 per eV per atom."]}, "run_times": {"this_property": ["Our DFT code, r²SCAN single point with Bader charges (18 atoms, 256 k-points, spin-polarised): 77 s on 16 vCPUs (Intel Xeon)."]}}